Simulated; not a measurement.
{"formula": "Cs4U3S10", "space_group": "Cmcm", "property": "electric field gradients and quadrupole couplings", "method": {"name": "r²SCAN+rVV10", "program": "dft", "known_error": "In our tests on 74 crystals, none a known magnet or with a U, 83 quadrupole couplings lay typically 10% from the measured ones, but small ones can be far off, and in four salts with nearly degenerate d orbitals Fe's Mössbauer splittings were mostly 1.6 to 3 times too large."}, "notes": ["The gradients are for atoms at rest. Vzz is the tensor's principal value of largest size. A coupling is the size of eQVzz/h, for the isotope's tabulated quadrupole moment Q (Stone, IAEA, INDC(NDS)-0833, 2021). A site's number counts its element's sites in the structure's order.", "Spin–orbit coupling is left out, which can move the gradients at and beside U. In our tests it moved some heavy elements' by next to nothing, and Bi's in Bi₂Se₃ by over half.", "The gradients are those of the magnetic state, whose order, uneven filling of the orbitals or slight distortion can give a site a gradient or an asymmetry that the structure's symmetry forbids. Where it makes a site's atoms differ, the largest is given. An NQR line leaves out the hyperfine field of that order, which would split it.", "The remaining notes are on the crystal's structure and ground state.", "A partly filled 5f shell has several states in r²SCAN, and a calculation can end in one that is up to 0.1 eV per atom above the lowest, with another gap and another ranking of the magnetic orders. An order of the 5f electrons can distort a crystal far more here than it really does: in our tests it strained a cubic one by 3.5%.", "The ground state's moments on uranium are the spins alone, without the orbital moments that spin–orbit coupling brings. The real moments on uranium, and their order, may be quite different, or they may vanish.", "r²SCAN puts the filled 5f levels of uranium too high and the empty ones too low, so the real gap may be much wider than r²SCAN's.", "r²SCAN+rVV10 can choose the wrong magnetic order, or give one to a crystal that really has none."], "structure": {"cell": {"a": 7.376, "b": 37.985, "c": 7.376}, "sites": [["Cs", "4c", 0, 0.0459, 0.25], ["Cs", "4c", 0, 0.1818, 0.25], ["Cs", "4c", 0, 0.3182, 0.25], ["Cs", "4c", 0, 0.4541, 0.25], ["U", "4c", 0, 0.6121, 0.25], ["U", "4c", 0, 0.75, 0.25], ["U", "4c", 0, 0.8874, 0.25], ["S", "4c", 0, 0.5472, 0.25], ["S", "4c", 0, 0.6815, 0.25], ["S", "4c", 0, 0.8191, 0.25], ["S", "4c", 0, 0.9516, 0.25], ["S", "8d", 0.25, 0.25, 0], ["S", "16h", 0.246, 0.1137, 0.5039]], "relaxed_in": "r²SCAN+rVV10", "starting_structure": "a calculated one from the Alexandria database"}, "values": {"sites": {"Cs1": {"Vzz_1e21_V_per_m2": -0.94, "asymmetry": 0.1, "isotope": "133Cs", "quadrupole_coupling_size_MHz": 0.078, "highest_NQR_line_MHz": 0.017}, "Cs2": {"Vzz_1e21_V_per_m2": -0.13, "asymmetry": 0.71, "isotope": "133Cs", "quadrupole_coupling_size_MHz": 0.011, "highest_NQR_line_MHz": 0.002}, "Cs3": {"Vzz_1e21_V_per_m2": -0.131, "asymmetry": 0.8, "isotope": "133Cs", "quadrupole_coupling_size_MHz": 0.011, "highest_NQR_line_MHz": 0.002}, "Cs4": {"Vzz_1e21_V_per_m2": 0.9, "asymmetry": 0.01, "isotope": "133Cs", "quadrupole_coupling_size_MHz": 0.075, "highest_NQR_line_MHz": 0.016}, "U1": {"Vzz_1e21_V_per_m2": null}, "U2": {"Vzz_1e21_V_per_m2": null}, "U3": {"Vzz_1e21_V_per_m2": null}, "S1": {"Vzz_1e21_V_per_m2": -2.01, "asymmetry": 0.02, "Vzz_axis": "along b (towards a neighbouring U)", "isotope": "33S", "quadrupole_coupling_size_MHz": 3.38, "highest_NQR_line_MHz": 1.69}, "S2": {"Vzz_1e21_V_per_m2": 1.21, "asymmetry": 0.0, "Vzz_axis": "along b (towards a neighbouring U)", "isotope": "33S", "quadrupole_coupling_size_MHz": 2.04, "highest_NQR_line_MHz": 1.02}, "S3": {"Vzz_1e21_V_per_m2": 1.78, "asymmetry": 0.0, "Vzz_axis": "along b (towards a neighbouring U)", "isotope": "33S", "quadrupole_coupling_size_MHz": 2.98, "highest_NQR_line_MHz": 1.49}, "S4": {"Vzz_1e21_V_per_m2": -1.63, "asymmetry": 0.01, "Vzz_axis": "along b (towards a neighbouring U)", "isotope": "33S", "quadrupole_coupling_size_MHz": 2.74, "highest_NQR_line_MHz": 1.37}, "S5": {"Vzz_1e21_V_per_m2": 0.69, "asymmetry": 0.05, "Vzz_axis": "towards a neighbouring U", "isotope": "33S", "quadrupole_coupling_size_MHz": 1.15, "highest_NQR_line_MHz": 0.577}, "S6": {"Vzz_1e21_V_per_m2": -1.04, "asymmetry": 0.22, "Vzz_axis": "at 86° to its shortest bond (to U)", "isotope": "33S", "quadrupole_coupling_size_MHz": 1.74, "highest_NQR_line_MHz": 0.877}}}, "ground_state": {"method": "r²SCAN+rVV10", "program": "dft", "energy_above_hull_meV_per_atom": null, "magnetic_order": "antiferromagnetic"}, "notes_on_the_results": {"notes": ["In 10²¹ V/m², Vzz comes out as −15.1 (asymmetry 0.00) at U1, +2.39 (asymmetry 0.00) at U2 and −5.39 (asymmetry 0.01) at U3. That isn't given as a value, since the f shell may be partly filled, and this calculation can't be relied on for which of its orbitals are filled.", "By Löwdin's projections, S1's p orbital along the axis of Vzz holds 1.46 electrons, and the two across it 1.51 each on average; S3's p orbital along the axis of Vzz holds 1.38 electrons, and the two across it 1.52 each on average; S4's p orbital along the axis of Vzz holds 1.44 electrons, and the two across it 1.49 each on average. These counts move charge from anions to cations, so they compare only between sites with like neighbours, and to about 0.03 electron. In our tests an imbalance of under 0.2 electron followed the gradient poorly.", "The remaining notes are on the crystal's structure and ground state.", "The crystal's structure is within 0.1 Å of space group I4/mmm.", "The crystal's relaxation began in space group I4/mmm with 17 atoms in the primitive cell, and didn't keep that symmetry.", "The f electrons can settle in several states here, and a plain start needn't reach the lowest. So after a first relaxation and search of the magnetic orders, the DFT code searched for it, on coarse settings and with no symmetry imposed. The r²SCAN+rVV10 structure and order were then found again, starting from that search's orbitals. A lower state may still exist, as in a larger cell. The crystal isn't compared with competing phases, since their orbitals weren't searched in that way. The ground state wasn't run with spin–orbit coupling, since such a run can't be started from chosen orbitals here."]}, "run_times": {"this_property": ["r²SCAN+rVV10 single point with electric field gradients (34 atoms, 40 k-points, spin-polarised): 7.3 min on 16 vCPUs (Intel Xeon).", "r²SCAN+rVV10 single point (34 atoms, 40 k-points, spin-polarised): 3.9 min on 16 vCPUs (Intel Xeon).", "Together these used 3.0 vCPU-hours."]}}